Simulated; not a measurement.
{"material": "amorphous Si₆₀Al₄₀ oxynitride with 11% N", "nominal_atomic_percent": {"Al": 14.78, "N": 6.94, "O": 56.11, "Si": 22.17}, "how_its_cells_were_made": "The learned potential PET-MAD-S 1.6 cooled 6 melts of about 101 atoms (starting temperature 4000 to 4200 K) at 88 to 93 K/ps, with its pressure corrected to DFT's, to 45% of their starting temperature, and then to 300 K in a few ps. VASP, in r²SCAN+rVV10 without spin, then relaxed each glass's atoms and volume at 0 K. Springs kept the hot anions from pairing. So fast a quench leaves more disorder than a real glass has, and the composition may really crystallise or unmix.", "cell": "Number 6 of 6. One cell's values scatter about the glass's.", "atoms_in_the_cell": {"Al": 15, "N": 7, "O": 56, "Si": 22}, "structure": {"method": "A learned potential's quench, last relaxed in r²SCAN+rVV10 by our DFT code.", "cubic_cell_side_angstrom": 10.968, "positions_angstrom": {"Al": [[7.15, 6.29, 4.71], [7.37, 3.12, 9.59], [8.58, 8.96, 8.91], [6.01, 8.16, 8.48], [2.19, 2.79, 4.66], [0.4, 9.84, 9.1], [5.77, 4.77, 0.56], [6.75, 1.95, 1.46], [9.17, 0.95, 9.36], [7.69, 9.35, 6.15], [10.68, 8.83, 6.44], [5.2, 4.65, 3.45], [7.9, 3.74, 5.01], [4.24, 7.3, 1.42], [10.39, 3.96, 2.85]], "N": [[2.85, 7.86, 0.22], [7.59, 7.43, 9.59], [8.53, 8.29, 1.11], [9.62, 5.99, 8.1], [8.82, 10.28, 10.12], [10.68, 0.51, 8.48], [0.87, 10.23, 6.3]], "O": [[1.37, 5.52, 7.67], [3.9, 7.8, 3.02], [9.32, 10.16, 6.24], [0.12, 8.99, 10.82], [1.53, 6.93, 3.83], [0.63, 2.95, 3.78], [6.74, 3.25, 0.27], [5.02, 0.94, 4.3], [3.9, 2.03, 10.44], [10.51, 3.55, 1.21], [0.55, 6.93, 1.44], [2.07, 9.43, 9.11], [7.09, 5.87, 0.68], [7.39, 4.69, 8.87], [8.03, 7.56, 6.06], [6.27, 9.83, 5.32], [7.09, 2.79, 6.18], [10.16, 0.64, 3.8], [10.11, 8.15, 3.32], [5.52, 7.2, 7.14], [2.15, 1.08, 4.72], [10.42, 1.78, 6.09], [3.0, 3.47, 8.46], [9.25, 3.1, 4.08], [0.24, 4.14, 9.55], [5.69, 2.84, 2.6], [7.23, 9.35, 7.85], [3.58, 1.31, 2.01], [3.74, 3.32, 3.9], [10.23, 8.73, 8.2], [9.25, 5.28, 10.58], [4.67, 8.83, 9.27], [3.52, 10.46, 0.06], [8.17, 1.38, 2.22], [5.32, 6.01, 4.84], [3.68, 10.35, 5.98], [10.32, 5.57, 3.31], [6.94, 4.62, 3.87], [8.23, 9.89, 3.34], [10.02, 10.55, 1.55], [0.7, 6.72, 9.83], [3.83, 5.24, 6.79], [10.57, 7.2, 5.89], [3.31, 7.55, 5.59], [7.51, 7.35, 3.43], [4.76, 5.44, 1.91], [9.11, 2.62, 10.16], [2.16, 9.45, 4.1], [8.48, 5.28, 5.67], [5.56, 0.8, 6.91], [7.69, 1.62, 8.48], [5.71, 8.0, 0.76], [5.63, 2.82, 8.59], [4.63, 4.6, 10.24], [5.79, 0.7, 0.77], [1.9, 3.58, 6.1]], "Si": [[0.23, 5.61, 8.79], [8.37, 5.86, 9.31], [0.15, 6.91, 3.0], [9.07, 0.17, 2.71], [10.07, 3.87, 10.68], [2.77, 7.95, 4.1], [4.24, 3.26, 9.46], [4.21, 0.84, 0.53], [2.51, 4.45, 7.27], [3.33, 9.13, 10.09], [4.46, 6.57, 6.15], [6.47, 1.98, 7.42], [7.17, 7.44, 0.39], [9.27, 6.47, 6.49], [5.13, 10.91, 5.59], [10.42, 2.02, 4.51], [4.45, 1.96, 3.2], [2.2, 10.54, 5.3], [8.56, 8.36, 2.83], [1.18, 7.61, 0.12], [10.6, 0.32, 6.83], [9.55, 9.51, 0.43]]}}, "density": {"method": "The volume that VASP's r²SCAN+rVV10 gave after the learned potential's quench.", "known_error": "It was 4% from the measured density (root mean square) in 45 oxide glasses and dense films.", "g_per_cm3": 2.54}, "thermal_conductivity": {"method": "Calculated by the harmonic theory of Allen and Feldman, in r²SCAN+rVV10 without spin, by our plane-wave PAW DFT code. That relaxed the cell's atoms again at its volume, to 0.003 eV/Å, and found its force constants by perturbation theory, at 500 eV and Γ. They were interpolated to 4×4×4 wavevectors, with the long-ranged forces of the Born charges. A mode's diffusivity sums its couplings to the others by the heat flux, and we gave that sum's delta function a Gaussian's standard deviation of 1.5 meV, which is four spacings of the lower half of the modes. The modes have Bose–Einstein statistics, and the structure is frozen at every temperature. Anharmonicity, the long free paths of sound waves, any electrons' heat and a film's interfaces are left out.", "known_error": "It usually reads low, and it failed its check on films. For about 55 bulk oxide glasses at room temperature, it gave a median 0.8 of the measured value, and 0.65 to 1.1 for eight in ten. About a quarter of those were measured as diffusivities, which we multiplied by our own heat capacities. For 19 oxide and nitride films the median was 0.8 too, but that range was 0.5 to 1.6, and it predicted the changes between one laboratory's films no better than assuming none. In–Zn and In–Ga–Zn oxides read 0.45 to 0.75, and no oxide of Hf or Zr could be checked. Other temperatures are nearly unchecked, and the cold values can be much lower still, as Si₃N₄'s was at 100 K.", "at_300_k_w_per_m_k": 1.06, "along_x_y_and_z_at_300_k_w_per_m_k": [1.04, 1.01, 1.14], "by_temperature_w_per_m_k": {"100 K": 0.492, "150 K": 0.711, "200 K": 0.866, "250 K": 0.979, "300 K": 1.06, "400 K": 1.18, "500 K": 1.25, "600 K": 1.29}}, "dielectric_response": {"method": "Perturbation theory in r²SCAN+rVV10 by our DFT code, on a shifted 2×2×2 mesh, with the ions' part from the harmonic modes at Γ. One soft mode can dominate that part in a cell.", "known_error": "These weren't themselves checked against measurements. In 356 oxide cells both constants were a median 2% above those of a method in VASP, whose static constant erred by about 25% against measured oxides. That one was 1.6 to 1.8 times too high for five of nine films with much La or Zr, and only 0.4 to 0.6 of the four highest measured constants, those of Nb₂O₅, SrTa₂O₆, LaLuO₃ and a bismuth borate.", "electronic_dielectric_constant": 2.5, "static_dielectric_constant": 5.37, "mean_born_charges_e": {"Al": 2.67, "N": -2.02, "O": -1.72, "Si": 3.19}}, "run_times": ["r²SCAN+rVV10 relaxation, perturbation theory with a field and Allen–Feldman sums in our DFT code (100 atoms): 344 s on 16 vCPUs (AMD EPYC)."]}